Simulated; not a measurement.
{"formula": "CoHf6Br15", "space_group": "Im-3m", "property": "refractive index and optical absorption", "method": {"name": "r²SCAN+rVV10 by independent particles, moved to HSE06's gap, without excitons, local fields, phonons or spin–orbit coupling", "program": "dft", "known_error": "In our tests on 54 crystals with direct gaps over 1.2 eV, it missed the refractive index measured below the gap by 3% on average, while Abbe numbers were about a quarter too high, and absorption near the edge was often only half the measured."}, "notes": ["The onsets share the error of HSE06's gap. In our tests on eight compounds of Cr, Fe, Co or Ni without moments, HSE06's gap was always wider than the measured one, by 0.5 to 2.3 eV, about as much as it lay above plain r²SCAN's.", "The remaining notes are on the crystal's structure and ground state.", "The gap of a halide in r²SCAN+rVV10 is typically 25 to 35% too narrow, by our tests."], "caution": "Some of these results are doubtful; see the notes after them.", "structure": {"cell": {"a": 10.585}, "sites": [["Co", "2a", 0, 0, 0], ["Hf", "12e", 0.2301, 0, 0], ["Br", "6b", 0, 0.5, 0.5], ["Br", "24h", 0, 0.2508, 0.2508]], "relaxed_in": "r²SCAN+rVV10", "starting_structure": "a guess, made by putting other elements into another crystal's structure, and relaxing or resizing it with learned potentials"}, "values": {"refractive_index_at_long_wavelengths": 2.4, "electronic_permittivity": 5.77, "refractive_index_at_589_nm": 2.84, "abbe_number": null, "onset_of_direct_absorption_at_1_per_μm_eV": 1.94, "onset_above_band_gap_eV": 0.0, "onset_of_direct_absorption_at_10_per_μm_eV": 2.26, "direct_absorption_at_589_nm_per_μm": 5.6, "efficiency_of_an_ideal_solar_cell_0.5_μm_thick_by_direct_absorption_percent": 22.7}, "ground_state": {"method": "r²SCAN+rVV10", "program": "dft", "energy_above_hull_meV_per_atom": 0, "magnetic_order": "none"}, "notes_on_the_results": {"notes": ["Every transition is moved up by 0.49 eV, which makes the least direct gap 1.94 eV, as in HSE06. That is also its band gap.", "The transition across r²SCAN+rVV10's least direct gap, at Γ, is weak: its Kane energy 2|p|²/m is 0.59 eV, as a mean over polarisations. Several states lie at each end, and the Kane energy is summed over those at one end. The first transition at that point whose mean Kane energy is 1 eV or more lies 1.15 eV higher.", "Up to 9 eV, the mean ε₂, smoothed by 0.1 eV, has 5 peaks, of which the lowest in energy and the most prominent are 3.9 at 2.5 eV, 11 at 5.3 eV, 5.6 at 7.0 eV and 4.9 at 8.1 eV.", "Light of 589 nm lies above the direct gap, so the index there is the real part of a complex one, which we haven't tested and which can change fast with the wavelength. The index doesn't rise from 656 nm to 486, where it is 2.74 and 2.47, so it has no Abbe number.", "Sunlight (AM1.5G) offers 16.0 mA/cm² above the band gap of 1.94 eV, of which a film 500 nm thick on a mirror, with no reflection at its front, absorbs 15.0. With only the radiative loss of a perfect absorber with that gap, a film's efficiency would be 22.7%.", "Spin–orbit coupling, which is left out, narrows the least direct gap by 0.09 eV, and may move the onsets by as much.", "If this gap lies between the filled and the empty d levels of Co, HSE06 may overstate it, since in pyrite it sets such levels over 1 eV farther apart than GW does (Zhang and Jiang, 2021, Front. Chem. 9, 747972). The onsets would then be too high, and the index too low."]}, "run_times": {"this_property": ["HSE06 single point with band energies (22 atoms, 3×3×3 k-mesh, bands at 3 k-points): 23 s on 16 vCPUs (AMD EPYC).", "r²SCAN+rVV10 single point with independent-particle optics (22 atoms, 3×3×3 k-mesh, 280 bands, k·p interpolation between the k-points): 3.1 min on 4 vCPUs (Intel Xeon).", "r²SCAN+rVV10 single point with independent-particle optics (22 atoms, 3×3×3 k-mesh, 1 k-point for the optics, 69 empty bands): 45 s on 4 vCPUs (Intel Xeon).", "Together these used 21 vCPU-minutes."]}}